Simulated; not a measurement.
{"formula": "Sr5In2As6", "space_group": "Pbam", "property": "spin–orbit splittings at the band edges", "method": {"name": "r²SCAN with spin–orbit coupling", "program": "dft", "known_error": "In our tests on 11 semiconductors with no atom heavier than tellurium, r²SCAN's split-off energies were typically 5% under the measured ones (in Carrier and Wei, arXiv:cond-mat/0403409), while its gaps are usually too narrow, and its spin splittings have had only one test against measurement (Sakano et al., arXiv:1205.3005)."}, "notes": ["The bands, and so the gap, were made self-consistent with spin–orbit coupling, with no atom moved.", "The crystal has an inversion, which with time reversal keeps every level twofold, so no band's spins are split.", "Coordinates of k are in the reciprocal axes of the conventional cell."], "caution": "The crystal's structure or ground state is in some doubt; see the notes after the results.", "structure": {"cell": {"a": 12.029, "b": 13.931, "c": 4.386}, "sites": [["Sr", "2a", 0, 0, 0], ["Sr", "4g", 0.0862, 0.2532, 0], ["Sr", "4g", 0.1758, 0.5145, 0], ["In", "4h", 0.1714, 0.7147, 0.5], ["As", "4g", 0.1623, 0.8224, 0], ["As", "4h", 0.0192, 0.4115, 0.5], ["As", "4h", 0.154, 0.0991, 0.5]], "relaxed_in": "r²SCAN+rVV10", "starting_structure": "a calculated one from the Alexandria database"}, "values": {"r²SCAN_gap_without_the_coupling_eV": 0.45, "r²SCAN_gap_with_the_coupling_eV": 0.44, "valence_top_at": "near k = (0, 0.42, 0)", "conduction_bottom_at": "near k = (0, 0.42, 0)", "valence_spin_splitting_meV": 0, "valence_spin_splitting_coefficient_α_eV_Å": 0, "conduction_spin_splitting_meV": 0, "conduction_spin_splitting_coefficient_α_eV_Å": 0}, "ground_state": {"method": "r²SCAN+rVV10", "program": "dft", "energy_above_hull_meV_per_atom": 0, "magnetic_order": "none"}, "notes_on_the_results": {"notes": ["Without the coupling, neither edge is a threefold level that lies clear of the other bands, so no split-off energy is given.", "The remaining notes are on the crystal's structure and ground state.", "In r²SCAN+rVV10, a gap as narrow as this crystal's is often half the real one, or less."]}, "run_times": {"this_property": ["r²SCAN single point (26 atoms, 12 k-points): 19 s on 4 vCPUs (AMD EPYC).", "r²SCAN single point (26 atoms, 81 k-points): 12 s on 16 vCPUs (AMD EPYC).", "r²SCAN single point with band energies, 3 runs (26 atoms, 40 k-points): from 12 s (bands at 14 k-points) to 46 s (bands at 71 k-points) on 16 vCPUs (AMD EPYC), summing to 77 s.", "r²SCAN+SOC single point with band energies (26 atoms, 24 k-points, with a search for the band edges over many further k-points): 48 s on 16 vCPUs (AMD EPYC).", "Together these used 38 vCPU-minutes."]}}